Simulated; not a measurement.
{"formula": "Au4SnSb3", "space_group": "Pm-3m", "property": "Bader charges", "method": {"name": "r²SCAN, with Bader's analysis of the density", "program": "our DFT code", "known_error": "In our tests on over 100 crystals, our DFT code's and VASP's mean charges of an element differed by 0.01 e in the median, and by about 0.3 e at most, in perchlorates, where our DFT code's match a calculation with all the electrons."}, "notes": ["Sites are numbered by element in the order of the structure's list, and are given only where an element's atoms differ by 0.05 e or more.", "A Bader charge is not an oxidation state: in a salt it's usually smaller, and in an alloy it also counts how the atoms share the space.", "Our own script averages the atoms' charges, and gives any maximum of the density on a bond between two like atoms of a non-metal or metalloid to those atoms.", "Electrons between the atoms, as in an electride, count as an atom's unless the density has a maximum there.", "The values leave out spin–orbit coupling."], "values": {"mean_charges_e": {"Au": -0.61, "Sn": 0.79, "Sb": 0.55}, "charges_of_unlike_sites_e": {"Au1": -0.56, "Au2": -0.63}, "mean_basin_volumes_Å3": {"Au": 24.3, "Sn": 20.5, "Sb": 22.5}}, "structure": {"cell": {"a": 5.699}, "sites": [["Au", "1a", 0, 0, 0], ["Au", "3c", 0, 0.5, 0.5], ["Sn", "1b", 0.5, 0.5, 0.5], ["Sb", "3d", 0.5, 0, 0]], "relaxed_in": "r²SCAN", "starting_structure": "a calculated one from the Alexandria database"}, "ground_state": {"method": "r²SCAN", "program": "our DFT code", "energy_above_hull_meV_per_atom": 25, "magnetic_order": "none"}, "run_times": {"this_property": ["Our DFT code, r²SCAN single point with Bader charges (8 atoms, 500 k-points): 12 s on 4 vCPUs (AMD EPYC)."]}}